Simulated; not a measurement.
{"formula": "Hf6Rh5Ir", "space_group": "Immm", "property": "orbital make-up of the electronic states", "method": {"name": "r²SCAN, with Löwdin's projections of the states", "program": "our DFT code", "known_error": "In our tests on 61 crystals, our DFT code and VASP agreed within 0.05 eV on a centre and 1 point on a share nine times in ten, but another choice of orbitals often changes a share by 10 to 60% of itself, and typically moves a centre by 0.1 eV, or by 0.3 for an early metal's d and 0.7 for a metal's p."}, "notes": ["Our DFT code projects the states on free atoms' orbitals, made orthogonal by Löwdin's method, and our own script averages over energy, so counts and shares are approximate.", "A shell's centre is the mean energy of the middle 80% of its filled states, over all its element's atoms, and its marks are the means around their 10% and 90% points. Its count includes its share of the bonds, so a formally empty shell has one too.", "Energies are from the Fermi level, and states are counted down to −12 eV, or −17 for Hf 5d. A shell may have gaps between its marks, so its centre is a mean and needn't be a level. Weight in a distant band can pull a mark far out, and the centre too.", "Densities of states are of both spins, and are converged to about 5%, except beside narrow peaks and in dips. Those at the Fermi level are averaged over about 0.1 eV, so beside a steep edge they take in its tail.", "The rest of the states lies in shells that aren't named, such as most elements' outer s, or in no orbital, as between the atoms. Most metals' empty p shells aren't projected on, so their neighbours' counts and shares take in part of that weight.", "These states are calculated without spin–orbit coupling, which would split Hf 5d and Ir 5d."], "caution": "The crystal's structure or ground state is in some doubt; see the notes after the results.", "structure": {"cell": {"a": 4.581, "b": 6.52, "c": 13.891}, "sites": [["Hf", "4g", 0, 0.2536, 0], ["Hf", "8l", 0, 0.2474, 0.3344], ["Rh", "2b", 0, 0.5, 0.5], ["Rh", "4i", 0, 0, 0.1613], ["Rh", "4j", 0.5, 0, 0.3215], ["Ir", "2c", 0.5, 0.5, 0]], "relaxed_in": "r²SCAN", "starting_structure": "a calculated one from the Alexandria database"}, "values": {"filled_shells": {"Hf 5d": {"electrons_per_atom": 2.9, "centre_eV": -3.37, "lower_mark_eV": -5.3, "upper_mark_eV": -0.6}, "Rh 4d": {"electrons_per_atom": 8.3, "centre_eV": -3.39, "lower_mark_eV": -4.9, "upper_mark_eV": -1.7}, "Ir 5d": {"electrons_per_atom": 7.9, "centre_eV": -3.82, "lower_mark_eV": -5.2, "upper_mark_eV": -1.9}}, "states_at_the_fermi_level_per_eV_per_atom": 0.73, "mean_states_per_eV_per_atom_in_ranges_from_the_fermi_level": {"−1.5 to 0 eV": 0.44, "−0.3 to 0 eV": 0.73, "0 to 0.3 eV": 0.86, "0 to 1.5 eV": 1.03}, "shares_at_the_fermi_level_percent": {"Hf 5d": 45, "Rh 4d": 32, "Ir 5d": 7, "the rest": 16}, "states_at_the_fermi_level_per_eV_per_atom_of_its_element": {"Hf 5d": 0.66, "Rh 4d": 0.57, "Ir 5d": 0.57}}, "ground_state": {"method": "r²SCAN", "program": "our DFT code", "energy_above_hull_meV_per_atom": 74, "magnetic_order": "none"}, "notes_on_the_results": {"notes": ["Within 1.5 eV of the Fermi level the density of states, per eV and atom and averaged over about 0.1 eV, is highest (1.23) at +1.10 eV. Within 1.5 eV of the Fermi level it is lowest (0.19) at −1.15 eV.", "The remaining notes are on the crystal's structure and ground state.", "The crystal's relaxation began in space group C2/m with 12 atoms in the primitive cell, and ended within 0.03 Å of the higher symmetry of space group Immm.", "Started from a learned potential's guess instead, DFT relaxes the crystal into another form, with space group C2/m and 17.24 Å³ per atom, which is 8 meV per atom lower, and which the energy above the hull doesn't count."]}, "run_times": {"this_property": ["Our DFT code, r²SCAN single point with density of states (12 atoms, 288 k-points, 1,815-point k-mesh for the density of states): 49 s on 16 vCPUs (AMD EPYC)."]}}